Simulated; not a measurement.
{"formula": "Mn3SiO4F2", "space_group": "Pnma", "property": "electric field gradients and quadrupole couplings", "method": {"name": "r²SCAN+U (U = 1.7 eV on Mn)", "program": "dft", "known_error": "In our tests on 74 crystals, none a known magnet or with a U, 83 quadrupole couplings lay typically 10% from the measured ones, but small ones can be far off, and in four salts with nearly degenerate d orbitals Fe's Mössbauer splittings were mostly 1.6 to 3 times too large."}, "notes": ["The gradients are for atoms at rest. Vzz is the tensor's principal value of largest size. A coupling is the size of eQVzz/h, for the isotope's tabulated quadrupole moment Q (Stone, IAEA, INDC(NDS)-0833, 2021). A site's number counts its element's sites in the structure's order.", "The gradients are those of the magnetic state, whose order, uneven filling of the orbitals or slight distortion can give a site a gradient or an asymmetry that the structure's symmetry forbids. Where it makes a site's atoms differ, the largest is given. An NQR line leaves out the hyperfine field of that order, which would split it.", "The remaining notes are on the crystal's structure and ground state.", "In our tests on oxides of divalent Mn or Ni, the gap in r²SCAN with a U was mostly too narrow, by up to 1.8 eV.", "r²SCAN+U can choose the wrong magnetic order, or give one to a crystal that really has none."], "values": {"sites": {"Mn1": {"Vzz_1e21_V_per_m2": -2.01, "asymmetry": 0.64, "Vzz_axis": "at 25° to its shortest bond (to O)", "isotope": "55Mn", "quadrupole_coupling_size_MHz": 16.1, "highest_NQR_line_MHz": 4.51}, "Mn2": {"Vzz_1e21_V_per_m2": -2.68, "asymmetry": 0.66, "Vzz_axis": "at 19° to its shortest bond (to O)", "isotope": "55Mn", "quadrupole_coupling_size_MHz": 21.4, "highest_NQR_line_MHz": 6.0}, "Si": {"Vzz_1e21_V_per_m2": -1.74, "asymmetry": 0.25}, "O1": {"Vzz_1e21_V_per_m2": 4.06, "asymmetry": 0.24, "isotope": "17O", "quadrupole_coupling_size_MHz": 2.51, "highest_NQR_line_MHz": 0.746}, "O2": {"Vzz_1e21_V_per_m2": 3.46, "asymmetry": 0.58, "isotope": "17O", "quadrupole_coupling_size_MHz": 2.14, "highest_NQR_line_MHz": 0.607}, "O3": {"Vzz_1e21_V_per_m2": 3.38, "asymmetry": 0.37, "isotope": "17O", "quadrupole_coupling_size_MHz": 2.09, "highest_NQR_line_MHz": 0.613}, "F": {"Vzz_1e21_V_per_m2": -5.65, "asymmetry": 0.6}}}, "structure": {"cell": {"a": 10.789, "b": 9.195, "c": 4.87}, "sites": [["Mn", "4c", 0.088, 0.25, 0.0062], ["Mn", "8d", 0.1375, 0.5695, 0.486], ["Si", "4c", 0.2787, 0.25, 0.4218], ["O", "4c", 0.2767, 0.25, 0.754], ["O", "4c", 0.4178, 0.25, 0.2849], ["O", "8d", 0.2091, 0.1096, 0.2794], ["F", "8d", 0.0323, 0.0831, 0.7326]], "relaxed_in": "r²SCAN+U (U = 1.7 eV on Mn)", "starting_structure": "a calculated one from the Materials Project"}, "ground_state": {"method": "r²SCAN+U", "program": "dft", "energy_above_hull_meV_per_atom": 0, "magnetic_order": "antiferromagnetic"}, "notes_on_the_results": {"notes": ["By Löwdin's projections, Mn1's d orbitals hold 5.20 electrons, and dxy + dx²−y² − (dxz + dyz)/2 − dz² is −0.02, with z along the axis of Vzz; Mn2's d orbitals hold 5.22 electrons, and dxy + dx²−y² − (dxz + dyz)/2 − dz² is −0.02, with z along the axis of Vzz. These counts move charge from anions to cations, so they compare only between sites with like neighbours, and to about 0.03 electron. A positive imbalance makes Vzz more positive, but uneven p orbitals, which aren't counted, often outweigh it."]}, "run_times": {"this_property": ["r²SCAN+U single point with electric field gradients (40 atoms, 84 k-points, spin-polarised): 76 s on 16 vCPUs (AMD EPYC).", "r²SCAN+U single point (40 atoms, 84 k-points, spin-polarised): 90 s on 16 vCPUs (AMD EPYC).", "Together these used 44 vCPU-minutes."]}}